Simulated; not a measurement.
{"material": "amorphous SiO₂/largely crystalline HfO₂ with an oxide layer of 50% Nd and 50% W", "family": "dipole layers between amorphous silica and largely crystalline hafnia", "design": {"dopant": "W", "codopant": "Nd", "share": 50}, "added_cations_1e14_per_cm2": {"Nd": 3.63, "W": 3.63}, "method": "Learned potentials made this structure. NEP89 quenched the two films, and PET-MAD relaxed them, and then, with every mass set to 25 u, melted the middle of the stack at 5000 K, held it at 3200 K for 4.5 ps, cooled it to 1400 K in 9 ps and then to 100 K, and relaxed it. r²SCAN in our DFT code at 500 eV (PAW, Γ point, dipole correction) then relaxed it for up to 12 steps, towards 0.12 eV/Å. Atoms tagged 0 stayed where the potentials put them, and those tagged 2 moved as one body. The undoped stacks' and crystalline oxides' values were calculated beforehand in our DFT code, with the same PAW files. A threshold shift is the vacuum step of a blank, which is the same stack with a layer of HfO₂, less this stack's. The learned potential is poor for open 4f shells, so it melted La in place of Nd, and only the DFT relaxation tells the two apart. There Nd is trivalent, with its 4f electrons held in the core, so their levels are left out of the gap.", "check_against_measurements": "This method missed its check: for six elements, differences between mean shifts were 0.32 V off, where 0.25 was allowed and predicting no change gives 0.44. That supports a large change's direction, and not its size. The other quantities are unchecked. No measured shift was compared for Nd. No measured shift was compared for W.", "limits": "There is no silicon channel, gate metal or fixed charge, and the layer was put at the interface by hand. The potentials have no explicit long-range electrostatics. PET-MAD's energies favour large dipoles more than r²SCAN's do, so it probably exaggerates differences between layers. The slab's free faces can set its gap. The melt's height is fixed by an assumed volume for each oxide, which the added thickness mostly repeats.", "note": "This is one small glass. Its step scatters from glass to glass by 0.6 to 1.2 V, depending on the layer, so only the mean of many is a prediction. A state's shares are as our DFT code divides it among the atoms, and another division would give other shares.", "caution": "Some of these results are doubtful; see the notes after them.", "zero_of_the_shifts": "The blank only adds HfO₂ to HfO₂, which should shift nothing, yet its vacuum step lies 0.26 ± 0.05 V from that of the stack with no layer, for an unknown cause. So the zero of these shifts is unsure by about that much, and those from the blank were mostly more negative than the measured ones.", "threshold_shift_of_all_cells_V": {"mean": -0.322, "standard_error": 0.081, "cells": 128, "mean_from_the_stack_with_no_layer": -0.058}, "r2SCAN": {"vacuum_step_hafnia_less_silica_eV": -1.58, "slab_gap_eV": 2.903, "highest_filled_state_shares": {"O": 0.96, "Si": 0.03, "Hf": 0.0, "W": 0.0, "Nd": 0.01}, "lowest_empty_state_shares": {"O": 0.39, "Si": 0.0, "Hf": 0.06, "W": 0.54, "Nd": 0.01}, "threshold_shift_V": -0.21, "largest_force_left_eV_per_angstrom": 0.122, "dopants": {"Nd": {"effective_coordination_number": 6.02, "oxygen_bond_angstrom": 2.399, "share_of_its_oxygens_on_Si": 0.4, "share_of_its_oxygens_on_Hf": 0.56}, "W": {"effective_coordination_number": 4.4, "oxygen_bond_angstrom": 1.831, "share_of_its_oxygens_on_Si": 0.05, "share_of_its_oxygens_on_Hf": 0.65}}, "Si_O_Si_bridges": 43, "oxygens_on_one_Si": 10, "O_O_bonds": 0}, "structure_from_the_learned_potentials": {"cell_angstrom": [10.5, 10.5, 30.0], "elements": "O O Si O Si O Si O O O O Si O Si O O Si O O O O O O Si O O O O Si O O O Si Si Si O O Si O O Si O Si O O Si Si O O Si O Si Si O Si Si O O O O O O O O O O O Si O O Si Si Hf O O Hf O Hf Hf O O O O O O Hf O Hf O O O O O Hf Hf O Hf Hf O O Hf Hf O O Hf Hf Hf O O Hf O Hf O O O O O O Hf Hf O O O Hf O Hf O O O O O O O O O O O O Hf O O O Hf Hf W O Nd Nd O O O O O O O O O Nd Nd W O O O O W W O O O O", "tags": "11100011000100101010111111001111011110100100110001010000101110011011010122222211221222221121222212211121121121211122221212121121112111112112112111111111111111111111111111", "positions_angstrom": [[6.657, 3.696, 10.786], [1.301, 4.365, 9.144], [1.752, 7.93, 11.26], [10.055, 2.446, 8.988], [4.059, 4.326, 6.038], [10.076, 6.903, 7.83], [3.709, 5.926, 11.456], [7.448, 6.971, 16.847], [9.13, 8.247, 5.951], [6.52, 6.773, 7.793], [8.006, 0.011, 5.883], [4.648, 8.437, 10.836], [5.602, 4.932, 5.972], [1.937, 6.441, 5.73], [1.104, 7.532, 9.799], [5.473, 0.71, 6.62], [6.105, 4.453, 12.162], [7.048, 4.171, 8.025], [4.688, 7.502, 16.69], [9.766, 10.467, 7.736], [9.016, 0.427, 10.202], [5.228, 8.162, 9.388], [3.078, 8.822, 10.834], [3.449, 1.614, 9.508], [3.508, 5.695, 9.868], [9.112, 4.536, 9.8], [3.003, 5.303, 5.192], [2.064, 6.485, 7.355], [7.864, 0.178, 15.591], [6.266, 3.498, 13.477], [3.652, 3.195, 9.651], [4.462, 4.674, 12.183], [3.913, 1.186, 6.464], [7.754, 6.764, 11.278], [7.513, 4.441, 9.583], [5.52, 9.497, 11.695], [0.829, 8.771, 12.237], [9.46, 9.825, 6.246], [7.188, 5.979, 9.953], [7.665, 1.368, 8.078], [1.809, 9.397, 5.988], [7.641, 8.191, 10.261], [6.841, 5.403, 6.97], [6.835, 9.361, 7.996], [6.947, 5.817, 12.39], [10.5, 3.687, 9.884], [6.793, 7.977, 8.852], [0.389, 10.054, 5.462], [3.007, 0.001, 5.755], [5.16, 0.562, 11.708], [3.948, 2.685, 5.746], [2.922, 4.472, 8.993], [1.074, 7.456, 8.191], [0.328, 6.162, 5.425], [9.141, 1.09, 8.752], [9.542, 6.713, 6.303], [3.833, 0.827, 12.629], [3.537, 4.511, 7.519], [4.8, 0.954, 10.158], [6.501, 1.185, 12.352], [2.288, 6.519, 11.976], [3.166, 1.264, 7.91], [1.465, 8.93, 7.55], [0.297, 3.429, 11.429], [4.796, 7.09, 11.705], [2.218, 7.992, 5.226], [0.947, 0.896, 12.89], [7.178, 2.141, 13.491], [8.254, 5.712, 6.19], [2.261, 1.324, 10.614], [6.946, 0.243, 7.126], [2.367, 1.466, 12.253], [9.858, 8.873, 24.371], [2.854, 2.376, 22.802], [8.103, 4.78, 24.797], [8.106, 0.966, 23.282], [9.852, 2.378, 22.799], [4.605, 0.966, 23.285], [2.904, 7.95, 20.686], [8.215, 1.202, 21.122], [2.854, 7.624, 22.785], [1.106, 10.018, 24.803], [3.028, 6.624, 19.042], [8.109, 10.022, 24.803], [9.856, 5.096, 22.983], [6.356, 8.875, 24.375], [6.354, 10.35, 22.993], [1.107, 6.211, 23.265], [9.922, 6.417, 19.425], [1.061, 0.564, 17.261], [4.602, 10.021, 24.808], [1.298, 6.42, 21.126], [9.861, 7.624, 22.783], [2.856, 3.629, 24.383], [6.355, 3.632, 24.378], [8.103, 2.336, 24.754], [2.779, 2.396, 20.69], [9.854, 3.63, 24.381], [9.857, 10.35, 22.987], [4.61, 1.697, 21.135], [0.065, 2.404, 17.169], [1.146, 5.239, 19.509], [4.607, 2.334, 24.759], [1.077, 3.705, 20.93], [6.313, 7.947, 20.695], [1.106, 0.965, 23.281], [9.85, 2.677, 20.67], [5.922, 6.728, 18.978], [1.106, 7.575, 24.741], [9.7, 7.923, 20.701], [1.106, 4.774, 24.799], [0.96, 10.351, 19.41], [9.506, 4.746, 16.501], [9.02, 7.25, 12.06], [6.356, 5.097, 22.977], [8.108, 7.582, 24.736], [6.351, 2.377, 22.798], [2.857, 5.094, 22.985], [2.697, 7.454, 17.107], [8.106, 6.215, 23.263], [4.74, 9.999, 17.566], [4.607, 4.778, 24.799], [4.59, 8.966, 20.733], [2.855, 8.872, 24.373], [2.56, 9.282, 16.13], [8.176, 0.085, 19.22], [1.101, 2.331, 24.756], [7.968, 6.59, 21.075], [3.478, 1.52, 16.17], [8.163, 3.719, 20.598], [6.358, 7.627, 22.784], [1.592, 3.58, 16.859], [10.476, 1.962, 15.228], [5.804, 4.117, 19.747], [7.996, 9.136, 20.82], [1.05, 6.24, 17.573], [4.609, 7.581, 24.736], [8.549, 0.491, 17.019], [6.52, 2.41, 20.667], [2.856, 10.349, 22.989], [9.829, 9.239, 19.072], [2.425, 6.11, 15.576], [4.606, 6.213, 23.264], [0.14, 2.888, 13.335], [6.284, 8.228, 17.134], [6.856, 9.007, 18.682], [0.598, 10.094, 14.925], [3.122, 3.842, 15.198], [6.743, 9.448, 15.862], [10.364, 7.281, 15.324], [4.552, 6.359, 21.087], [9.914, 1.352, 19.094], [1.135, 1.153, 21.08], [7.038, 1.439, 14.955], [8.861, 10.085, 14.45], [6.7, 1.395, 19.032], [1.106, 8.971, 20.912], [8.133, 5.258, 18.797], [9.146, 9.555, 11.877], [4.587, 5.327, 19.197], [10.184, 3.827, 18.84], [0.685, 4.593, 14.362], [2.794, 1.157, 18.991], [3.138, 4.168, 19.706], [3.175, 0.223, 17.327], [0.39, 5.706, 15.841], [2.341, 2.857, 13.138], [8.694, 2.462, 13.112], [4.486, 4.951, 17.487], [2.382, 9.038, 18.643]]}, "structure_after_r2SCAN": {"cell_angstrom": [10.5, 10.5, 30.0], "elements": "O O Si O Si O Si O O O O Si O Si O O Si O O O O O O Si O O O O Si O O O Si Si Si O O Si O O Si O Si O O Si Si O O Si O Si Si O Si Si O O O O O O O O O O O Si O O Si Si Hf O O Hf O Hf Hf O O O O O O Hf O Hf O O O O O Hf Hf O Hf Hf O O Hf Hf O O Hf Hf Hf O O Hf O Hf O O O O O O Hf Hf O O O Hf O Hf O O O O O O O O O O O O Hf O O O Hf Hf W O Nd Nd O O O O O O O O O Nd Nd W O O O O W W O O O O", "tags": "11100011000100101010111111001111011110100100110001010000101110011011010122222211221222221121222212211121121121211122221212121121112111112112112111111111111111111111111111", "positions_angstrom": [[6.702, 3.596, 10.794], [1.315, 4.407, 9.071], [1.843, 7.85, 11.257], [10.055, 2.446, 8.988], [4.059, 4.326, 6.038], [10.076, 6.903, 7.83], [3.791, 5.867, 11.468], [8.044, 6.719, 16.041], [9.13, 8.247, 5.951], [6.52, 6.773, 7.793], [8.006, 0.011, 5.883], [4.717, 8.38, 10.86], [5.602, 4.932, 5.972], [1.937, 6.441, 5.73], [1.121, 7.546, 9.806], [5.473, 0.71, 6.62], [6.195, 4.368, 12.166], [7.048, 4.171, 8.025], [5.269, 7.098, 15.954], [9.766, 10.467, 7.736], [9.0, 0.446, 10.19], [5.243, 8.125, 9.394], [3.15, 8.758, 10.867], [3.524, 1.576, 9.476], [3.588, 5.636, 9.884], [9.112, 4.552, 9.783], [3.003, 5.303, 5.192], [2.064, 6.485, 7.355], [8.182, -0.136, 15.029], [6.288, 3.368, 13.481], [3.652, 3.163, 9.662], [4.547, 4.625, 12.236], [3.913, 1.186, 6.464], [7.825, 6.615, 11.232], [7.511, 4.383, 9.577], [5.633, 9.45, 11.641], [0.953, 8.685, 12.272], [9.46, 9.825, 6.246], [7.077, 5.882, 9.978], [7.665, 1.368, 8.078], [1.809, 9.397, 5.988], [7.696, 8.079, 10.232], [6.841, 5.403, 6.97], [6.835, 9.361, 7.996], [7.052, 5.714, 12.419], [10.521, 3.716, 9.811], [6.793, 7.977, 8.852], [0.389, 10.054, 5.462], [3.007, 0.001, 5.755], [5.307, 0.521, 11.599], [3.948, 2.685, 5.746], [2.943, 4.448, 8.994], [1.074, 7.456, 8.191], [0.328, 6.162, 5.425], [9.141, 1.09, 8.752], [9.542, 6.713, 6.303], [3.992, 0.768, 12.532], [3.537, 4.511, 7.519], [4.914, 0.933, 10.062], [6.639, 1.165, 12.217], [2.357, 6.444, 11.954], [3.166, 1.264, 7.91], [1.465, 8.93, 7.55], [0.424, 3.389, 11.302], [4.875, 7.031, 11.727], [2.218, 7.992, 5.226], [1.114, 0.803, 12.784], [7.331, 2.07, 13.372], [8.254, 5.712, 6.19], [2.36, 1.19, 10.545], [6.946, 0.243, 7.126], [2.517, 1.373, 12.166], [10.529, 8.46, 23.625], [3.526, 1.963, 22.056], [8.775, 4.367, 24.052], [8.778, 0.553, 22.537], [10.524, 1.965, 22.053], [5.277, 0.553, 22.54], [3.558, 7.497, 19.937], [8.847, 0.785, 20.397], [3.526, 7.211, 22.04], [1.778, 9.605, 24.057], [3.758, 6.235, 18.227], [8.781, 9.609, 24.058], [10.528, 4.684, 22.237], [7.028, 8.462, 23.629], [7.026, 9.938, 22.248], [1.779, 5.799, 22.52], [10.588, 5.955, 18.842], [1.662, 0.177, 16.588], [5.274, 9.609, 24.062], [2.098, 5.935, 20.346], [10.533, 7.211, 22.037], [3.528, 3.216, 23.638], [7.027, 3.22, 23.633], [8.775, 1.923, 24.009], [3.433, 2.011, 19.957], [10.526, 3.218, 23.635], [10.529, 9.938, 22.241], [5.271, 1.292, 20.376], [0.881, 2.111, 16.758], [1.785, 4.831, 18.672], [5.279, 1.921, 24.013], [1.724, 3.265, 20.082], [6.922, 7.536, 19.945], [1.778, 0.552, 22.535], [10.452, 2.272, 19.975], [6.591, 6.302, 18.199], [1.777, 7.163, 23.996], [10.331, 7.535, 19.979], [1.778, 4.361, 24.053], [1.62, 9.931, 18.744], [9.962, 5.005, 16.156], [9.202, 6.997, 11.858], [7.028, 4.685, 22.232], [8.78, 7.169, 23.991], [7.023, 1.964, 22.053], [3.529, 4.682, 22.239], [3.312, 7.253, 16.377], [8.778, 5.802, 22.518], [5.302, 9.728, 16.823], [5.279, 4.366, 24.054], [5.224, 8.557, 20.039], [3.527, 8.46, 23.628], [3.121, 9.052, 15.36], [8.801, -0.366, 18.487], [1.773, 1.918, 24.01], [8.587, 6.188, 20.327], [4.023, 1.348, 15.506], [8.783, 3.325, 19.987], [7.029, 7.214, 22.039], [2.267, 3.49, 16.544], [10.614, 1.911, 15.039], [6.512, 3.722, 18.939], [8.627, 8.719, 20.089], [1.631, 6.225, 16.973], [5.281, 7.168, 23.991], [9.097, -0.266, 16.345], [7.16, 2.008, 19.91], [3.527, 9.936, 22.244], [10.491, 8.828, 18.364], [2.847, 5.884, 14.913], [5.278, 5.8, 22.518], [0.25, 2.794, 13.163], [6.836, 7.874, 16.4], [7.379, 8.629, 17.986], [0.78, 9.741, 14.553], [3.755, 3.704, 14.725], [7.099, 9.103, 15.068], [10.836, 7.411, 14.827], [5.248, 5.953, 20.332], [10.561, 0.93, 18.419], [1.81, 0.731, 20.386], [7.344, 1.24, 14.774], [9.11, 10.06, 13.74], [7.42, 1.035, 18.26], [1.753, 8.522, 20.205], [8.722, 4.884, 18.241], [9.336, 9.306, 11.572], [5.25, 4.914, 18.403], [10.662, 3.448, 18.165], [0.753, 4.588, 13.913], [3.342, 0.857, 18.242], [3.87, 3.795, 19.04], [3.75, -0.047, 16.544], [0.795, 5.776, 15.295], [2.503, 2.788, 12.98], [8.767, 2.609, 12.976], [5.136, 4.477, 16.702], [3.054, 8.695, 17.944]]}, "notes_on_the_results": {"known_limit": "Where our DFT code holds a lanthanide's 4f shell in the core, it uses pslibrary's PAW files with an added f projector. That projector was set by agreement with VASP, so a repeat in VASP isn't wholly independent. "}, "run_times": ["melt and quench of 2 cells with the learned potential PET-MAD, 64 runs (170 atoms): 2,180 to 5,684 s each on 4 vCPUs (AMD EPYC, Intel Xeon).", "r²SCAN relaxation in our DFT code, 128 runs (170 atoms): 143 to 1,262 s each on 16 vCPUs (AMD EPYC, Intel Xeon).", "HSE06 single point in our DFT code, 4 runs (170 atoms): 430 to 771 s each on 16 vCPUs (AMD EPYC, Intel Xeon)."]}